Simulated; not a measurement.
{"formula": "Re", "space_group": "P6_3/mmc", "property": "thermal expansion", "method": {"name": "the quasi-harmonic approximation to first order (Grüneisen's relation), by finite displacements in r²SCAN", "program": "The DFT code for the forces and stresses, with our own scripts for the phonons and their sums", "known_error": "In our test of r²SCAN on 24 metals, mostly elements, which left out unsettled results, the mean coefficient near 300 K was typically 10% from the measured one, and nine in ten were within 27%."}, "notes": ["The values leave out spin–orbit coupling."], "caution": "The crystal's structure or ground state is in some doubt; see the notes after the results.", "structure": {"cell": {"a": 2.758, "c": 4.462}, "sites": [["Re", "2c", "1/3", "2/3", 0.25]], "relaxed_in": "r²SCAN", "starting_structure": "a measured one from the Crystallography Open Database"}, "values": {"mean_linear_expansion_at_300_K_1e-6_per_K": null}, "measured": ["The measured bulk modulus is 372 GPa (quoted by Mehl and Papaconstantopoulos, arXiv:mtrl-th/9602003, 1996).", "The measured heat capacity is 25.5 J/(K·mol of atoms), at 298.15 K, from a thermochemical table (quoted by the CRC Handbook of Chemistry and Physics, 2000)."], "ground_state": {"method": "r²SCAN", "program": "dft", "energy_above_hull_meV_per_atom": 0, "magnetic_order": "none"}, "notes_on_the_results": {"notes": ["The expansion isn't settled, since its modes vary too much over the zone: a set of wavevectors and a finer one give mean linear coefficients of 5.9 and 6.8 × 10⁻⁶/K, and differ by up to 4.2 along an axis. The numbers that follow may be far off, and aren't counted as results. The phonons are frozen waves at 14 special wavevectors, in supercells of up to 12 atoms, with the crystal pulled and pushed by up to 0.8%. As a check, a set that samples the zone more coarsely (4 special wavevectors, in supercells of up to 8 atoms) gives a mean coefficient of 5.9 × 10⁻⁶/K and a mean Grüneisen parameter of 2.48. Along an axis the two sets' coefficients differ by up to 4.2 × 10⁻⁶/K. Both sets were chosen by the learned potentials PET-OMAD and PET-MAD, which give 8.8 and 4.4 × 10⁻⁶/K for the mean coefficient, on structures that the potentials relaxed and DFT didn't.", "At 300 K the mean linear coefficient is 6.8 × 10⁻⁶/K: 6.4 across c and 7.6 along c. The mean coefficient is 5.3 at 100 K, 6.5 at 200 K, 6.9 at 400 K, 7.0 at 500 K, 7.1 at 700 K, 7.2 at 1000 K and 7.2 at 1300 K, and averages 7.0 from 300 to 1000 K. The modes and the stiffness are kept as at 0 K, so above 300 K a real crystal's coefficient usually rises further than these do.", "At 300 K the coefficient is the mean Grüneisen parameter, 2.84, times the heat capacity, 2.77 J/(K cm³), over three times the bulk modulus, 385.5 GPa by Reuss's bound, all at the volume that zero-point motion gives at 0 K. The first two multiply to the thermal pressure coefficient, by which the pressure rises at fixed volume: 7.86 MPa/K. The full quasi-harmonic approximation, which lets the crystal soften as it swells, gives 7.9 × 10⁻⁶/K, which is no surer.", "The lowest third of the modes, at 95 cm⁻¹ on average, have a Grüneisen parameter of 3.28, and add 2.6 × 10⁻⁶/K to the mean coefficient. For the middle third (132 cm⁻¹) those are 2.72 and 2.1, and for the highest (179 cm⁻¹) 2.61 and 2.0. In the coarser set of wavevectors the parameters differ from these by up to 1.14, and the frequencies by up to 5%. The electrons add 0.1. No mode at these wavevectors has a negative Grüneisen parameter.", "If the cell were held, the thermal pressure would grow by 7.67 across c and 8.25 along c, in MPa/K. The compliances that turn that into strain, at the volume of 0 K, are S₁₁ + S₁₂ = 1.31, S₁₃ = −0.45 and S₃₃ = 1.75 per TPa.", "Zero-point motion changes the static crystal's volume by +0.19%, and warming to 300 K by a further +0.46%, which makes 14.79 Å³ per atom. That takes the bulk modulus from the static crystal's 388.2 GPa to 378.7. The heat capacity at 300 K is 24.6 J/(K·mol of atoms) at constant volume, and 25.0 at constant pressure. Of each, 0.5 is the electrons'.", "In DFT the crystal passes our test of stability at the wavevectors that give these numbers, near the volume that zero-point motion gives it. It is stable throughout the zone in the learned potentials PET-OMAD, PET-MAD and PET-OMat, on structures that the potentials relaxed and DFT didn't. In a metal the axes are much less sure than their mean. Left out are defects, melting and other changes of phase, and any anharmonicity beyond the modes' shift with strain.", "A separate calculation of its harmonic spectrum, by frozen waves, found no imaginary mode at its own wavevectors.", "The remaining notes are on the crystal's structure and ground state.", "Learned potentials relaxed some other structures of this formula and put them higher, and DFT didn't calculate them, so one may still be lower."]}, "run_times": {"this_property": ["The learned potential PET-OMAD, relaxation, and quasi-harmonic phonons in supercells (2-atom unit cell): 26 s on 4 vCPUs (Intel Xeon).", "The learned potential PET-MAD, relaxation, and quasi-harmonic phonons in supercells (2-atom unit cell): 38 s on 4 vCPUs (Intel Xeon).", "The learned potential PET-OMat, relaxation, and quasi-harmonic phonons in supercells (2-atom unit cell): 24 s on 4 vCPUs (Intel Xeon).", "r²SCAN single point, 42 runs: from 4 s (2 atoms, 8,640 k-points) to 38 s (8 atoms, 288 k-points) on 4 vCPUs, summing to 15 min.", "r²SCAN single point, 72 runs (12 atoms): from 9 s (168 k-points) to 30 s (160 k-points) on 16 vCPUs, summing to 18 min.", "Together these used 5.8 vCPU-hours."]}}